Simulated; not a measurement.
{"formula": "Y2ScRh", "space_group": "Imm2", "property": "relaxed structure and formation energy", "method": {"name": "r²SCAN", "program": "dft", "known_error": "On alloys and other crystals with few anions or none in our tests, it missed measured formation enthalpies by 0.05 eV per atom and volumes by 1.5% on average. Its competing phases and elements may have used any of our builds. Put on one zero, their energies agreed within 0.13 meV per atom in nine of ten, but about one magnetic run in fifty ended in another state."}, "notes": ["A learned potential took the relaxation's first steps, and DFT finished it. No distortion of lower symmetry was looked for, except any that an order of spins or orbitals brings, so the crystal may be unstable against one.", "The hull is built from a list of measured and predicted phases of these elements, in the same method. Most of those were relaxed by a learned potential and then loosely by DFT, which in a few left the potential's cell as it was.", "In our tests the cohesive energies of 22 transition metals missed by 0.4 eV per atom on average, and a compound carries its elements' errors in proportion.", "The states at the Fermi level are averaged over about 0.1 eV.", "A label such as Y1 counts that element's sites, in the structure's order.", "The formation energy is relative to hcp Y (ferromagnetic in r²SCAN, unlike the real metal; the moments lower that metal by about 40 meV per Y atom), hcp Sc (ferromagnetic in r²SCAN, unlike the real metal; the moments lower that metal by about 40 meV per Sc atom) and fcc Rh.", "Our list of phases has no other structure of this formula, so none was compared."], "values": {"formation_energy_eV_per_atom": -0.459, "energy_above_hull_meV_per_atom": 81, "cohesive_energy_eV_per_atom": 4.89, "band_gap_eV": 0.0, "states_at_fermi_level_per_eV_per_atom": 0.95, "unenhanced_sommerfeld_coefficient_mJ_per_K2_per_mol_of_atoms": 2.24, "density_g_per_cm3": 5.53, "volume_Å3_per_atom": 24.44, "magnetic_order": "none", "dimensions_of_bonding": 3, "is_polar": true, "nearest_neighbours_Å": {"Sc–Rh": 2.63, "Y–Rh": 2.85}, "neighbours": {"Y1": "2 Rh at 2.85 Å (77° apart), 4 Sc at 3.34 Å and 6 Y (2 at 3.36, 2 at 3.54 and 2 at 3.64 Å)", "Y2": "4 Rh at 3.15 Å, 4 Sc (2 at 3.32 and 2 at 3.70 Å) and 6 Y (2 at 3.36, 2 at 3.54 and 2 at 3.64 Å)", "Sc": "2 Rh at 2.63 Å (85° apart), 8 Y (2 at 3.32, 4 at 3.34 and 2 at 3.70 Å) and 2 Sc at 3.54 Å", "Rh": "2 Sc at 2.63 Å and 6 Y (2 at 2.85 and 4 at 3.15 Å)"}, "shortest_distances_of_other_pairs_Å": {"Rh–Rh": 3.54}, "lowest_mixture_of_other_formulas": [{"formula": "YScRh", "space_group": "Pnma", "share_of_atoms": 0.75, "formation_energy_eV_per_atom": -0.72, "structure_is_by_analogy": true}, {"formula": "Y", "share_of_atoms": 0.25}], "energy_above_that_mixture_meV_per_atom": 81}, "structure": {"cell": {"a": 3.538, "b": 5.206, "c": 10.612}, "sites": [["Y", "2a", 0, 0, 0], ["Y", "2b", 0, 0.5, 0.2], ["Sc", "2a", 0, 0, 0.3937], ["Rh", "2b", 0, 0.5, 0.7104]], "relaxed_in": "r²SCAN", "before_relaxation": {"source": "a calculated one from the Alexandria database", "space_group": "Imm2", "cell": {"a": 3.551, "b": 5.2, "c": 10.585}, "sites": [["Y", "2a", 0, 0, 0], ["Y", "2b", 0, 0.5, 0.2035], ["Sc", "2a", 0, 0, 0.4002], ["Rh", "2b", 0, 0.5, 0.7138]]}}, "notes_on_the_results": {"notes": ["No lower state came from starting with parallel or opposed spins."]}, "run_times": {"relaxation_and_ground_state": ["The learned potential PET-MAD, first guess at the structure, which DFT may not use (4 atoms): 9 s on 4 vCPUs (AMD EPYC).", "r²SCAN single point, 16 runs: from 10 s (4 atoms, 320 k-points, light settings) to 42 s (8 atoms, 160 k-points, spin-polarised, light settings) on 4 vCPUs (Intel Xeon), summing to 5.3 min.", "r²SCAN single point, 3 runs (8 atoms, spin-polarised, light settings): from 10 s to 61 s (both of those: 240 k-points) on 16 vCPUs, summing to 1.8 min.", "r²SCAN relaxation (4 atoms, 432 k-points, 5 steps): 20 s on 4 vCPUs (Intel Xeon).", "r²SCAN relaxation (4 atoms, 2,560 k-points, 5 steps): 53 s on 16 vCPUs (Intel Xeon).", "r²SCAN single point with band energies (4 atoms, 480 k-points, bands at 408 k-points): 32 s on 4 vCPUs (Intel Xeon).", "Together these used 68 vCPU-minutes."]}}